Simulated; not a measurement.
{"step": "CH3OH* → CH3O* + H*", "covered_by": "dmpd*, 2 in the cell, or 1.3 a nm²", "abbreviations": {"dmpd": "2,4-dimethylpentadienyl, C7H11"}, "face": "Ru(0001)", "about": "Part of a network of reactions for the thermal atomic layer deposition of Ru on itself. The slab was cut from the crystal at rev-vdW-DF2's lattice (a = 2.711, c = 4.276 Å), and is 6.4 Å thick, with its lowest 50% of atoms held. In rev-vdW-DF2's tests of this slab with Cl, CO and an adatom, a finer k-mesh than the energies' moved an energy of adsorption by up to 0.01 eV (0.5%), a wider cell (where the site was the same) by 0.01 eV (0.6%), and more held layers by 0.07 eV (3.3%), where the percentages are of those energies' mean size.", "method": "Plane-wave PAW DFT in our DFT code. rev-vdW-DF2 made the structures and vibrations, from starts that learned potentials proposed, and r²SCAN+rVV10, optB88-vdW and RPBE are single points on those structures. optB88-vdW is close kin to rev-vdW-DF2, so their agreement shows little. RPBE has no dispersion, so it binds large fragments too weakly, to the slab and to each other. A star marks what is adsorbed. Energies are electronic, with no zero-point energy unless they say so. PET-MAD ran with D3 dispersion. The slab is Ru100, with its lowest 50 atoms held, in a cell of 1.59 nm² by 25 Å, with a dipole correction. Its k-mesh is 2×2 shifted for structures and 3×3 shifted for energies, which are extrapolated from a Gaussian smearing of 0.2 eV. Each energy had a search for lower electronic states. rev-vdW-DF2's also tested for a magnet, and the other methods have spin only where it found one. In a bond or a structure the slab's atoms are marked (s) and the layer's (l), and z is from the slab's highest atom under the layer alone. Atoms count as bonded within 1.22 times the sum of their covalent radii plus 0.1 Å, and hollows of different stacking aren't told apart. Wavenumbers are with the slab held still, so by the reduced mass the stretch of a bond to one of its atoms is too low, by up to about half where that atom is much the lighter. The layer is held still too, so the stretch of a heavy atom's bond to one of its light atoms can be several times too low. The layer's copies are spectators, and whatever the equation names is added to them. Every structure has that same count, which stay whole on the slab but are arranged anew, and its energy is taken against the layer alone, as its own search arranged it, which needn't be the lowest way. What is added can squeeze the spectators into the rest of a small cell, which can cost more than on a wide face at this coverage. Only a metal atom that is added, bare or in a complex, may bond to spectators, and not if one of its ligands is their like. Any other bond to one counts as another species, and so as another step. Whether such a layer would form, or last at a process's temperature, isn't tested here. Each reactant and product is at its lowest found, in a cell of its own with the whole layer.", "the_layer_alone_in_rev-vdW-DF2": {"copies_by_their_bonds": {"C to 1 Ru (×3); C to 3 Ru (×2); H to 1 Ru": 2}}, "search": "The learned potential PET-MAD began 18 scans and 40 guesses with the bonds half made, tried tops in 64 further arrangements of the spectators, and refined the lowest. DFT tried 3 of its lowest paths, and a lower one may exist. Moves between sites, of the spectators too, are taken to be faster than the step.", "known_errors": ["Against 15 barriers of small molecules on Ru, Rh, Ir and NiAl, derived from measurements (three are those of functionals that match molecular beams, one of them RPBE), the mean absolute error was 0.41 eV (46% of the mean size) in rev-vdW-DF2, 0.50 (55%) in r²SCAN+rVV10, 0.35 (39%) in optB88-vdW and 0.16 (18%) in RPBE. On average rev-vdW-DF2 put the 7 from the gas 0.56 eV (77%) too low, the 5 splittings on the surface 0.29 eV (31%) too low and the 3 recombinations 0.28 eV (22%) too high. In rev-vdW-DF2, 29 differences between them of over 0.2 eV (0.87 on average) were 58% off, and 86% had the right sign. So rev-vdW-DF2 missed our pass mark (0.2 eV and 25%, with differences under 50% off and 85% right in sign). RPBE met it. Trends between faces are barely tested. No measured case had a halogen, a precursor or a large ligand, or was on Mo or a silicide.", "That check is of clean faces. Among spectators only two values were checked, water's binding among O on Ru and CO's barrier to burning among O on Rh (with 0.44 of a layer, against the measured 0.5), and the mean absolute error was 0.18 eV (20% of the mean size) in rev-vdW-DF2, 0.33 (37%) in r²SCAN+rVV10, 0.18 (21%) in optB88-vdW and 0.27 (30%) in RPBE. These are too few for a pass.", "A lower arrangement may exist. A fragment that is no step's reactant has seldom had such a start.", "Of 161 random states and tops on covered faces, a search twice as long from another seed found one lower by over 0.1 eV for 29 (18%), by 1.12 eV at most, and only a higher one for 25. It found one for 1 of the 2 that had none.", "In 14 random cases with no spin in the narrower cells, VASP's r²SCAN+rVV10 gave the saddles' heights over their two ends within 0.008 eV of this program's on average (1.0% of their mean size), and 0.04 eV at worst."], "outcome": "The top is a saddle that was converged on DFT's forces, with a negative curvature along its mode. DFT relaxations from its two sides gave the structures before and after it. Those could stop at 0.05 eV/Å, so either may be a shelf and no true minimum.", "top_above_the_reactants_eV": {"covered": {"rev-vdW-DF2": 0.53, "r²SCAN+rVV10": 0.65, "optB88-vdW": 0.5, "RPBE": 0.64, "range": "0.15 eV, 26% of their mean size (0.15 eV without RPBE)"}, "clean": {"rev-vdW-DF2": 0.74, "r²SCAN+rVV10": 0.8, "optB88-vdW": 0.78, "RPBE": 0.84}}, "top_above_the_free_molecule_eV": {"covered": {"rev-vdW-DF2": -0.1, "r²SCAN+rVV10": -0.15, "optB88-vdW": -0.15, "RPBE": 0.69, "range": "0.84 eV, 308% of their mean size (0.05 eV without RPBE)", "signs": "differ, but only by RPBE's"}, "clean": {"rev-vdW-DF2": -0.02, "r²SCAN+rVV10": -0.11, "optB88-vdW": 0.0, "RPBE": 0.72}}, "top_above_the_products_eV": {"covered": {"rev-vdW-DF2": 1.15, "r²SCAN+rVV10": 1.34, "optB88-vdW": 1.08, "RPBE": 1.06, "range": "0.28 eV, 24% of their mean size (0.26 eV without RPBE)"}, "clean": {"rev-vdW-DF2": 1.43, "r²SCAN+rVV10": 1.57, "optB88-vdW": 1.43, "RPBE": 1.3}}, "reaction_energy_eV": {"covered": {"rev-vdW-DF2": -0.62, "r²SCAN+rVV10": -0.68, "optB88-vdW": -0.58, "RPBE": -0.42, "range": "0.26 eV, 45% of their mean size (0.10 eV without RPBE)", "signs": "agree"}, "clean": {"rev-vdW-DF2": -0.69, "r²SCAN+rVV10": -0.77, "optB88-vdW": -0.65, "RPBE": -0.46}}, "rise_of_the_top_from_the_clean_face_eV": {"rev-vdW-DF2": -0.08, "r²SCAN+rVV10": -0.03, "optB88-vdW": -0.15, "RPBE": -0.03, "range": "0.12 eV, of values near zero (0.12 eV without RPBE)", "signs": "too near zero to tell"}, "rates": {"about": "By transition-state theory, at kT/h over the highest in free energy of the top and the two sides, with no tunnelling, diffusion or count of equivalent paths. Where two fragments meet, a constant is per site, and is to be multiplied by both coverages. The adsorbate's atoms vibrate harmonically on a rigid slab, with imaginary modes and those under 50 cm⁻¹ raised to that, which understates the entropy of what is loosely bound. They leave out the layer's own vibrations and the entropy of its arrangements.", "°C": [200, 300, 400], "forward": {"rev-vdW-DF2_zero_point_change_to_the_top_eV": -0.22, "rev-vdW-DF2_prefactor_over_the_top_at_300_°C_per_s": "2.5e+12", "log10_rate_constant_per_s": {"rev-vdW-DF2": [9.0, 9.6, 10.1], "r²SCAN+rVV10": [7.7, 8.6, 9.2], "optB88-vdW": [9.4, 10.0, 10.4], "RPBE": [7.9, 8.7, 9.3], "range": [1.7, 1.4, 1.2], "range_without_RPBE": [1.7, 1.4, 1.2]}}, "backward": {"rev-vdW-DF2_zero_point_change_to_the_top_eV": -0.09, "rev-vdW-DF2_prefactor_over_the_top_at_300_°C_per_s": "1.4e+13", "log10_rate_constant_per_s": {"rev-vdW-DF2": [1.7, 3.8, 5.2], "r²SCAN+rVV10": [-0.3, 2.1, 3.8], "optB88-vdW": [2.5, 4.5, 5.8], "RPBE": [2.7, 4.6, 5.9], "range": [3.0, 2.5, 2.1], "range_without_RPBE": [2.8, 2.4, 2.0]}}, "from_the_gas": {"about": "Of an ideal gas that is trapped at every collision, and then either leaves or takes this step, on 15 sites a nm². It assumes a free way to where the path begins, which may be a ready hole in the layer, so the real chance may be orders of magnitude lower.", "collisions_per_site_and_s_at_10_Pa": [14000.0, 13000.0, 12000.0], "log10_chance_per_collision_if_the_way_in_is_free": {"rev-vdW-DF2": [-1.1, -1.4, -1.6], "r²SCAN+rVV10": [-0.6, -1.0, -1.3], "optB88-vdW": [-0.6, -1.0, -1.2], "RPBE": [-9.4, -8.3, -7.5], "range": [8.8, 7.3, 6.3], "range_without_RPBE": [0.5, 0.4, 0.4]}}}, "in_rev-vdW-DF2": {"apart": {"CH3OH*": "O to 1 Ru", "CH3O*": "O to 3 Ru", "H*": "H to 3 Ru"}, "along_the_path": {"before": {"eV_against_the_top_on_the_structures_mesh": -0.52, "parting_O5–H6_Å": 0.98, "bonded": "O to 1 Ru"}, "top": {"eV_against_the_top_on_the_structures_mesh": 0.0, "parting_O5–H6_Å": 1.41, "bonded": "O to 1 Ru; H to 1 Ru"}, "after": {"eV_against_the_top_on_the_structures_mesh": -1.0, "parting_O5–H6_Å": 2.84, "bonded": "O to 3 Ru; H to 3 Ru"}}, "at_the_top": {"bonds_to_the_slab_Å": {"O5–Ru(s)": [2.15], "H6–Ru(s)": [1.86]}, "own_bonds_Å": {"C1–H2": 1.11, "C1–H3": 1.1, "C1–H4": 1.11, "C1–O5": 1.42}, "bader_charge_e": -0.39, "bader_charges_e": {"C1": 0.49, "H2": -0.01, "H3": 0.01, "H4": -0.01, "O5": -0.99, "H6": 0.12}, "work_function_eV": {"the_layer_alone": 3.85, "with_it": 3.85}, "wavenumbers_cm-1": "1020i 71 101 206 225 249 333 601 900 996 1111 1118 1391 1405 1417 2788 2894 2937", "to_the_nearest_spectators_Å": ["H4–H(l) 2.26", "O5–H(l) 2.67"], "structure_Å": "C1 0.00 0.00 2.84; H2 -0.09 -0.41 3.86; H3 -0.14 1.10 2.86; H4 1.03 -0.18 2.47; O5 -0.97 -0.61 2.01; H6 -0.46 -1.67 1.23; Ru(s) -0.86 -0.19 -0.10; Ru(s) 0.57 -2.57 -0.04; H(l) 1.37 -2.42 2.46; H(l) -2.61 -2.71 1.94"}}, "notes": ["Some of the clean face's values are from a cell of another width."], "doubts": ["The barrier to getting through the layer from the gas has no estimate here, and may be what limits this step."], "run_times": ["a search for a fragment's layers with the learned potential PET-MAD (244 atoms): 5,777 s on 16 vCPUs (AMD EPYC).", "anneals by molecular dynamics, and relaxations with a learned potential, and not DFT (136 atoms): 109 s on one shared H100.", "relaxations with a learned potential, and not DFT (136 atoms): 1 s on one shared H100.", "rev-vdW-DF2 relaxation of a slab in our DFT code, 4 runs (136 atoms): 282 to 364 s each on 16 vCPUs (AMD EPYC).", "rev-vdW-DF2 single point on a slab in our DFT code, with a search for lower electronic states, 4 runs (136 to 142 atoms): 92 to 1,024 s each on 16 vCPUs (AMD EPYC).", "a search for a fragment's poses with the learned potential PET-MAD (106 atoms): 218 s on 16 vCPUs (AMD EPYC).", "a search for a step's saddles with the learned potential PET-MAD, 2 runs (106 to 142 atoms): 910 to 1,703 s each on 16 vCPUs (Intel Xeon).", "a search for a fragment's poses among spectators with the learned potential PET-MAD (142 atoms): 487 s on 16 vCPUs (Intel Xeon).", "rev-vdW-DF2 search for a saddle and its ends in our DFT code, with the learned potential PET-MAD choosing the steps (142 atoms): 1,747 s on 16 vCPUs (AMD EPYC).", "r²SCAN+rVV10 single point on a slab in our DFT code, with a search for lower electronic states, 2 runs (136 to 142 atoms): 489 to 1,108 s each on 16 vCPUs (AMD EPYC, Intel Xeon).", "optB88-vdW single point on a slab in our DFT code, with a search for lower electronic states, 2 runs (136 to 142 atoms): 117 to 145 s each on 16 vCPUs (AMD EPYC).", "RPBE single point on a slab in our DFT code, with a search for lower electronic states, 2 runs (136 to 142 atoms): 117 to 136 s each on 16 vCPUs (AMD EPYC, Intel Xeon).", "rev-vdW-DF2 force constants of an adsorbate by finite differences in our DFT code (142 atoms): 2,633 s on 16 vCPUs (Intel Xeon)."]}